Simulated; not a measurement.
{"formula": "Li2Ag2MgCl6", "space_group": "C2/m", "property": "orbital make-up of the electronic states", "method": {"name": "r²SCAN, with Löwdin's projections of the states", "program": "our DFT code", "known_error": "In our tests on 61 crystals, our DFT code and VASP agreed within 0.05 eV on a centre and 1 point on a share nine times in ten, but another choice of orbitals often changes a share by 10 to 60% of itself, and typically moves a centre by 0.1 eV, or by 0.3 for an early metal's d and 0.7 for a metal's p."}, "notes": ["Our DFT code projects the states on free atoms' orbitals, made orthogonal by Löwdin's method, and our own script averages over energy, so counts and shares are approximate.", "A shell's centre is the mean energy of the middle 80% of its filled states, over all its element's atoms, and its marks are the means around their 10% and 90% points. Its count includes its share of the bonds, so a formally empty shell has one too.", "Energies are from the valence-band top, and states are counted down to −12 eV, or −17 for Cl 3p. A shell may have gaps between its marks, so its centre is a mean and needn't be a level. Weight in a distant band can pull a mark far out, and the centre too.", "The shares of the highest filled and the lowest empty state are means over any states that are degenerate with them. Those within 0.3 eV can differ, since a flatter band nearby can outweigh that state.", "The remaining notes are on the crystal's structure and ground state.", "r²SCAN puts Cu's and Ag's filled d levels too high, so such a compound's gap is typically 1 to 2 eV too narrow, and can close."], "caution": "Some of these results are doubtful; see the notes after them.", "structure": {"cell": {"a": 6.43, "b": 11.056, "c": 6.694, "beta": 108.09}, "sites": [["Li", "4g", 0, 0.3318, 0], ["Ag", "4h", 0, 0.1672, 0.5], ["Mg", "2a", 0, 0, 0], ["Cl", "4i", 0.2531, 0, 0.7839], ["Cl", "8j", 0.2304, 0.1648, 0.2232]], "relaxed_in": "r²SCAN", "starting_structure": "a calculated one from the Alexandria database"}, "values": {"filled_shells": {"Ag 4d": {"electrons_per_atom": 9.9, "centre_eV": -1.61, "lower_mark_eV": -3.3, "upper_mark_eV": -0.4}, "Cl 3p": {"electrons_per_atom": 5.7, "centre_eV": -2.66, "lower_mark_eV": -4.1, "upper_mark_eV": -0.9}}, "shares_within_0.3_eV_of_the_valence_band_top_percent": {"Ag 4d": 52, "Cl 3p": 46, "the rest": 2}, "shares_within_0.3_eV_of_the_conduction_band_bottom_percent": {"Cl 3p": 8, "the rest": 92}, "shares_of_the_highest_filled_state_percent": {"Ag 4d": 51, "Cl 3p": 47, "the rest": 2}, "shares_of_the_lowest_empty_state_percent": {"Cl 3p": 5, "the rest": 95}}, "ground_state": {"method": "r²SCAN", "program": "our DFT code", "energy_above_hull_meV_per_atom": 21, "magnetic_order": "none"}, "notes_on_the_results": {"notes": ["The rest of the states lies in shells that aren't named, such as most elements' outer s, or in no orbital, as between the atoms. At the conduction-band bottom it is so large that the named shells are a poor description. Most metals' empty p shells aren't projected on, so their neighbours' counts and shares take in part of that weight."]}, "run_times": {"this_property": ["Our DFT code, r²SCAN single point with density of states (11 atoms, 100 k-points, 1,089-point k-mesh for the density of states): 44 s on 16 vCPUs (Intel Xeon)."]}}